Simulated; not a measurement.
{"formula": "La2SbTe", "space_group": "P4/mmm", "property": "electric field gradients and quadrupole couplings", "method": {"name": "r²SCAN+rVV10", "program": "dft", "known_error": "In our tests on 74 crystals, 83 quadrupole couplings of various elements lay typically 10% from the measured ones, and within 25% four times in five, though small ones can be far off."}, "notes": ["The gradients are for atoms at rest. Vzz is the tensor's principal value of largest size. A coupling is the size of eQVzz/h, for the isotope's tabulated quadrupole moment Q (Stone, IAEA, INDC(NDS)-0833, 2021). A site's number counts its element's sites in the structure's order.", "Spin–orbit coupling is left out, which can move the gradients at and beside Sb and Te. In our tests it moved some heavy elements' by next to nothing, and Bi's in Bi₂Se₃ by over half."], "caution": "Some of these results are doubtful; see the notes after them.", "values": {"sites": {"La1": {"Vzz_1e21_V_per_m2": -5.77, "asymmetry": 0.0, "isotope": "139La", "quadrupole_coupling_size_MHz": 28.8, "highest_NQR_line_MHz": 6.16}, "La2": {"Vzz_1e21_V_per_m2": 5.65, "asymmetry": 0.0, "isotope": "139La", "quadrupole_coupling_size_MHz": 28.1, "highest_NQR_line_MHz": 6.03}, "Sb": {"Vzz_1e21_V_per_m2": 1.14, "asymmetry": 0.0, "Vzz_axis": "along c (towards a neighbouring La)", "isotope": "121Sb", "quadrupole_coupling_size_MHz": 15.0, "highest_NQR_line_MHz": 4.5}, "Te": {"Vzz_1e21_V_per_m2": -1.67, "asymmetry": 0.0}}}, "structure": {"cell": {"a": 4.592, "c": 6.488}, "sites": [["La", "1a", 0, 0, 0], ["La", "1d", 0.5, 0.5, 0.5], ["Sb", "1b", 0, 0, 0.5], ["Te", "1c", 0.5, 0.5, 0]], "relaxed_in": "r²SCAN+rVV10", "starting_structure": "a calculated one from the Alexandria database"}, "ground_state": {"method": "r²SCAN+rVV10", "program": "dft", "energy_above_hull_meV_per_atom": 0, "magnetic_order": "none"}, "notes_on_the_results": {"notes": ["At Sb, a coarser mesh of k-points changes the gradient by 6%.", "By Löwdin's projections, Sb's p orbital along the axis of Vzz holds 1.30 electrons, and the two across it 1.30 each on average. These counts move charge from anions to cations, so they compare only between sites with like neighbours, and to about 0.03 electron. In our tests an imbalance of under 0.2 electron followed the gradient poorly.", "At La1, La2 and Te, a coarser mesh of k-points may change the gradient by up to a quarter, or by 0.04 × 10²¹ V/m² where it is small."]}, "run_times": {"this_property": ["r²SCAN+rVV10 single point with electric field gradients, 2 runs (4 atoms): 11 s (2,916 k-points) and 19 s (6,936 k-points) on 16 vCPUs (AMD EPYC).", "r²SCAN+rVV10 single point (4 atoms, 1,536 k-points): 24 s on 4 vCPUs (AMD EPYC).", "Together these used 9.6 vCPU-minutes."]}}